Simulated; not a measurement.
{"material": "amorphous Ge₃₁Se₆₉", "nominal_atomic_percent": {"Ge": 31.0, "Se": 69.0}, "how_its_cells_were_made": "A learned potential (a NEP) cooled 6 melts of about 100 atoms (starting temperature 1200 K) at 0.7 K/ps, under 0.3 GPa, and another, PET-MAD, annealed them. VASP, in r²SCAN+rVV10 without spin, then relaxed each glass's atoms and volume at 0 K. The melts were cooled under a load, which was chosen to bring six trial glasses near their measured densities. So fast a quench leaves more disorder than a real glass has, and the composition may really crystallise or unmix.", "cell": "Number 5 of 6. One cell's values scatter about the glass's.", "atoms_in_the_cell": {"Ge": 31, "Se": 69}, "structure": {"method": "A learned potential's quench, last relaxed in r²SCAN+rVV10 by our DFT code.", "cubic_cell_side_angstrom": 14.459, "positions_angstrom": {"Ge": [[7.3, 9.37, 0.37], [10.34, 0.99, 7.41], [5.35, 5.38, 5.95], [14.46, 8.13, 12.99], [7.64, 12.84, 7.43], [6.65, 6.11, 2.23], [12.09, 13.09, 12.99], [8.18, 5.66, 13.81], [12.67, 10.01, 7.64], [4.52, 6.9, 9.33], [13.85, 10.84, 1.11], [5.53, 9.4, 3.55], [1.69, 9.58, 3.71], [13.58, 2.98, 6.96], [6.92, 13.88, 3.98], [13.43, 11.12, 10.34], [10.43, 11.27, 0.89], [10.52, 3.66, 5.14], [12.96, 5.04, 12.31], [3.36, 0.77, 9.24], [3.59, 3.81, 1.12], [4.34, 1.35, 12.71], [13.21, 2.21, 3.45], [14.44, 4.05, 0.41], [2.56, 4.13, 7.97], [5.13, 0.6, 1.75], [8.18, 4.3, 7.7], [2.56, 9.12, 11.41], [0.34, 12.49, 5.82], [9.58, 5.15, 11.07], [5.94, 9.6, 11.38]], "Se": [[1.68, 10.88, 1.75], [8.83, 6.18, 9.09], [13.22, 7.13, 11.23], [12.3, 7.82, 6.84], [8.7, 5.1, 5.44], [5.68, 10.64, 1.5], [3.56, 8.1, 3.64], [6.32, 12.43, 9.4], [4.45, 3.7, 13.35], [2.08, 10.85, 5.68], [11.5, 3.82, 3.02], [7.82, 3.97, 12.23], [5.33, 1.25, 10.53], [5.51, 10.71, 5.57], [2.18, 0.38, 12.55], [12.43, 5.32, 0.15], [2.79, 8.54, 9.15], [0.5, 3.81, 12.57], [1.55, 1.51, 10.58], [3.03, 1.67, 1.92], [0.53, 10.35, 12.16], [9.47, 13.41, 1.24], [3.54, 4.85, 10.01], [9.87, 13.25, 8.16], [8.76, 12.51, 3.59], [7.77, 10.25, 12.71], [14.41, 7.94, 3.81], [11.15, 10.92, 13.12], [7.04, 1.51, 2.83], [0.01, 7.38, 6.1], [13.15, 13.39, 10.84], [0.84, 13.74, 7.81], [4.9, 4.74, 2.98], [13.32, 8.55, 0.54], [6.21, 7.09, 0.03], [0.42, 2.95, 4.98], [2.86, 5.44, 6.1], [12.05, 10.92, 2.64], [1.71, 5.25, 1.5], [7.24, 7.77, 3.83], [9.86, 1.37, 5.13], [11.79, 4.49, 6.92], [5.69, 7.25, 11.39], [0.32, 10.32, 8.61], [7.8, 10.76, 6.24], [9.37, 9.19, 1.47], [4.06, 10.79, 12.16], [6.64, 10.07, 9.19], [11.37, 10.17, 9.68], [8.57, 4.88, 1.56], [0.29, 4.08, 8.7], [3.06, 12.99, 8.48], [9.06, 2.37, 8.85], [14.02, 12.91, 14.45], [5.74, 14.41, 14.0], [5.99, 3.56, 7.53], [12.49, 0.01, 3.96], [10.55, 0.22, 13.42], [4.73, 13.23, 3.2], [5.78, 7.33, 7.43], [12.53, 11.68, 5.98], [14.09, 1.88, 1.27], [2.27, 7.42, 13.04], [0.21, 13.56, 3.7], [12.7, 0.94, 7.86], [6.56, 0.07, 6.26], [9.86, 6.9, 12.72], [11.52, 3.79, 10.91], [3.24, 1.99, 7.22]]}}, "density": {"method": "The volume that VASP's r²SCAN+rVV10 gave after the learned potential's quench.", "known_error": "It was about 4% under the measured density in 32 chalcogenide glasses and films.", "g_per_cm3": 4.23}, "thermal_conductivity": {"method": "Calculated by the harmonic theory of Allen and Feldman, in r²SCAN+rVV10 without spin, by our plane-wave PAW DFT code. That relaxed the cell's atoms again at its volume, to 0.003 eV/Å, and found its force constants by perturbation theory, at 300 eV and Γ. They were interpolated to 4×4×4 wavevectors, with the long-ranged forces of the Born charges. A mode's diffusivity sums its couplings to the others by the heat flux, and we gave that sum's delta function a Gaussian's standard deviation of 0.4 meV, which is four spacings of the lower half of the modes. The modes have Bose–Einstein statistics, and the structure is frozen at every temperature. Anharmonicity, the long free paths of sound waves, any electrons' heat and a film's interfaces are left out.", "known_error": "It usually reads low, and it failed its check on changes. For about 35 chalcogenide glasses and films at room temperature, it gave a median of about 0.75 of the measured value, and 0.6 to 1.15 for eight in ten. Most bulk selenides read about 0.7, as did Ge₂Sb₂Te₅, the best-measured film, while one laboratory's films and two Te-rich glasses mostly read high. It followed the changes among bulk Ge–Ga–Se glasses, but among like tellurides it did worse than assuming none. Other temperatures are unchecked, and many such glasses soften or crystallise below 600 K.", "at_300_k_w_per_m_k": 0.167, "along_x_y_and_z_at_300_k_w_per_m_k": [0.196, 0.127, 0.177], "by_temperature_w_per_m_k": {"100 K": 0.145, "150 K": 0.156, "200 K": 0.162, "250 K": 0.165, "300 K": 0.167, "400 K": 0.168, "500 K": 0.169, "600 K": 0.17}}, "dielectric_response": {"method": "Perturbation theory in r²SCAN+rVV10 by our DFT code, on one shifted k-point, with the ions' part from the harmonic modes at Γ. One soft mode can dominate that part in a cell.", "known_error": "These weren't checked against measurements, and defect levels in a quenched cell's gap can inflate them. In 99 chalcogenide cells the electronic constant was a median 6% above that of a method in VASP, and the static one 9%.", "electronic_dielectric_constant": 6.73, "static_dielectric_constant": 10.7, "mean_born_charges_e": {"Ge": 2.49, "Se": -1.12}}, "run_times": ["r²SCAN+rVV10 relaxation, perturbation theory with a field and Allen–Feldman sums in our DFT code (100 atoms): 1,060 s on 16 vCPUs (AMD EPYC)."]}